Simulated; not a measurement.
{"step": "SiF2I2* → SiF2I* + I*", "face": "Ti₅Si₃(0001)", "about": "Part of a network of reactions for the thermal atomic layer deposition of Ti5Si3 on itself. The slab was cut from the crystal at rev-vdW-DF2's lattice (a = 7.444, c = 5.105 Å), and is 7.7 Å thick, with its lowest 53% of atoms held and Si and Ti outermost. In rev-vdW-DF2 it had the lowest surface energy of 13 endings of 3 low-index faces that aren't polar, each in its smallest cell, at chemical potentials midway between those of the film's equilibria with its two neighbouring solids. It's a magnet in rev-vdW-DF2, with up to 0.3 μB on an atom, and the learned potentials that proposed its structures take no spin. In rev-vdW-DF2's tests of this slab with Cl, CO and an adatom, a finer k-mesh than the energies' moved an energy of adsorption by up to 0.005 eV (0.2%), and more held layers by 0.08 eV (3.8%), where the percentages are of those energies' mean size. The moments lie in the slab's held underside, and the calculated crystal has none. They vary by a few μB a cell with the method and the k-mesh, at little cost in energy. r²SCAN+rVV10 would make the clean slab a stronger magnet, and 10 meV an atom lower than without spin, but that state isn't used.", "method": "Plane-wave PAW DFT in our DFT code. rev-vdW-DF2 made the structures and vibrations, from starts that learned potentials proposed, and r²SCAN+rVV10, optB88-vdW and RPBE are single points on those structures. optB88-vdW is close kin to rev-vdW-DF2, so their agreement shows little, and RPBE has no dispersion, so it binds large fragments too weakly. A star marks what is adsorbed. Each fragment is alone in its cell on a clean face, where a film that grows is crowded and rough. Energies are electronic, with no zero-point energy unless they say so. The slab is Ti54Si36, with its lowest 48 atoms held, in a cell of 1.44 nm² by 25 Å, with a dipole correction. Its k-mesh is 2×2 shifted for structures and 3×3 shifted for energies, which are extrapolated from a Gaussian smearing of 0.2 eV. Each energy had a search for lower electronic states. rev-vdW-DF2's also tested for a magnet, and the other methods have spin only where it found one. Wavenumbers are with the slab held still, so by the reduced mass the stretch of a bond to one of its atoms is too low, by up to about half where that atom is much the lighter. Reactants and products are each at their lowest found, and apart, from runs that aren't among those timed here. For a metal complex that any cycle doses, a whole silane, H2, O2, O3 and N2O, that is only among the forms in which it lands from the gas. Free molecules and solids were relaxed in rev-vdW-DF2 too, in cells and meshes of their own, and each method has one cutoff for them and the slab. Atoms count as bonded within 1.22 times the sum of their covalent radii plus 0.1 Å, and hollows of different stacking aren't told apart.", "search": "The learned potential PET-MAD began 18 scans and 40 guesses with the bonds half made, and refined the lowest, which it also tried at 24 other places. Another learned potential climbed from 32 copies of the lowest tops. DFT tried 3 of the lowest paths, and a lower one may exist. Moves between sites and conformers are taken to be faster than the step. One calculator jumped between all these structures, which is the likely cause of any warning on its trajectory's energy.", "known_errors": ["Against 15 barriers of small molecules on Ru, Rh, Ir and NiAl, derived from measurements (three are those of functionals that match molecular beams, one of them RPBE), the mean absolute error was 0.41 eV (46% of the mean size) in rev-vdW-DF2, 0.50 (55%) in r²SCAN+rVV10, 0.35 (39%) in optB88-vdW and 0.16 (18%) in RPBE. On average rev-vdW-DF2 put the 7 from the gas 0.56 eV (77%) too low, the 5 splittings on the surface 0.29 eV (31%) too low and the 3 recombinations 0.28 eV (22%) too high. In rev-vdW-DF2, 29 differences between them of over 0.2 eV (0.87 on average) were 58% off, and 86% had the right sign. So rev-vdW-DF2 missed our pass mark (0.2 eV and 25%, with differences under 50% off and 85% right in sign). RPBE met it. Trends between faces are barely tested. No measured case had a halogen, a precursor or a large ligand, or was on Mo or a silicide.", "A random 162 steps were searched again on PET-MAD alone, about three times as hard and from another seed. In rev-vdW-DF2 its top was over 0.1 eV lower (about 14% of a typical barrier) in 24, and that much higher in 11. Only 10 of the lower ones were converged saddles that lead to the products, and those were at most 0.5 eV lower.", "As a test of the program alone, VASP made r²SCAN+rVV10 single points on the same structures for 1099 steps of smaller fragments without spin. Its barriers differed from our DFT code's by a mean 0.004 eV (0.6% of their mean size), and by at most 0.03."], "outcome": "The top is a saddle that was converged on DFT's forces, with a negative curvature along its mode. DFT relaxations from its two sides gave the structures before and after it. Those could stop at 0.05 eV/Å, so either may be a shelf and no true minimum.", "top_above_the_reactants_eV": {"rev-vdW-DF2": 0.15, "r²SCAN+rVV10": 0.16, "optB88-vdW": 0.14, "RPBE": 0.13, "range": "0.03 eV, 21% of their mean size (0.02 eV without RPBE)"}, "top_above_the_free_molecule_eV": {"rev-vdW-DF2": -2.55, "r²SCAN+rVV10": -2.56, "optB88-vdW": -2.56, "RPBE": -1.12, "range": "1.44 eV, 66% of their mean size (0.01 eV without RPBE)", "signs": "agree"}, "reaction_energy_eV": {"rev-vdW-DF2": -1.88, "r²SCAN+rVV10": -2.05, "optB88-vdW": -1.84, "RPBE": -1.87, "range": "0.21 eV, 11% of their mean size (0.21 eV without RPBE)", "signs": "agree"}, "rates": {"about": "By transition-state theory, at kT/h over the highest in free energy of the top and the two sides, with no tunnelling, diffusion or count of equivalent paths. Where two fragments meet, a constant is per site, and is to be multiplied by both coverages. The adsorbate's atoms vibrate harmonically on a rigid slab, with imaginary modes and those under 50 cm⁻¹ raised to that, which understates the entropy of what is loosely bound.", "°C": [200, 300, 400], "forward": {"rev-vdW-DF2_zero_point_change_to_the_top_eV": -0.01, "rev-vdW-DF2_prefactor_over_the_top_at_300_°C_per_s": "4.3e+12", "log10_rate_constant_per_s": {"rev-vdW-DF2": [11.1, 11.4, 11.6], "r²SCAN+rVV10": [11.0, 11.3, 11.5], "optB88-vdW": [11.2, 11.5, 11.7], "RPBE": [11.4, 11.6, 11.8], "range": [0.4, 0.3, 0.3], "range_without_RPBE": [0.2, 0.2, 0.2]}}, "backward": {"rev-vdW-DF2_zero_point_change_to_the_top_eV": -0.02, "rev-vdW-DF2_prefactor_over_the_top_at_300_°C_per_s": "4.7e+12", "log10_rate_constant_per_s": {"rev-vdW-DF2": [-8.7, -5.0, -2.3], "r²SCAN+rVV10": [-10.7, -6.6, -3.7], "optB88-vdW": [-8.2, -4.5, -1.9], "RPBE": [-8.4, -4.7, -2.1], "range": [2.5, 2.1, 1.8], "range_without_RPBE": [2.5, 2.1, 1.8]}}, "from_the_gas": {"about": "Of an ideal gas that is trapped at every collision, and then either leaves or takes this step, on 15 sites a nm².", "collisions_per_site_and_s_at_10_Pa": [4500.0, 4100.0, 3800.0], "log10_chance_per_collision": {"rev-vdW-DF2": [0.0, 0.0, 0.0], "r²SCAN+rVV10": [0.0, 0.0, 0.0], "optB88-vdW": [0.0, 0.0, 0.0], "RPBE": [0.0, 0.0, 0.0], "range": [0.0, 0.0, 0.0], "range_without_RPBE": [0.0, 0.0, 0.0]}}}, "in_rev-vdW-DF2": {"apart": {"SiF2I2*": "F to 1 Ti; Si to 1 Si and 1 Ti; I to 1 Si and 2 Ti; I to 1 Ti", "SiF2I*": "F to 1 Ti (×2); Si to 3 Ti; I to 1 Ti", "I*": "I to 3 Ti"}, "along_the_path": {"before": {"eV_against_the_top_on_the_structures_mesh": -0.15, "parting_Si2–I5_Å": 2.69, "bonded": "F to 1 Ti; Si to 1 Si and 1 Ti; I to 1 Si and 2 Ti; I to 1 Ti"}, "top": {"eV_against_the_top_on_the_structures_mesh": 0.0, "parting_Si2–I5_Å": 3.31, "bonded": "F to 1 Ti; Si to 1 Si and 2 Ti; I to 2 Ti; I to 1 Ti"}, "after": {"eV_against_the_top_on_the_structures_mesh": -1.32, "parting_Si2–I5_Å": 5.58, "bonded": "F to 1 Ti; Si to 1 Si and 2 Ti; I to 2 Ti; I to 3 Ti"}}, "at_the_top": {"bonds_to_the_slab_Å": {"F1–Ti(s)": [2.21], "Si2–Ti(s)": [2.6, 3.09], "Si2–Si(s)": [2.61], "I4–Ti(s)": [2.77, 3.07], "I5–Ti(s)": [2.67]}, "own_bonds_Å": {"F1–Si2": 1.72, "Si2–F3": 1.61, "Si2–I4": 2.9}, "bader_charge_e": -1.18, "bader_charges_e": {"F1": -0.87, "Si2": 1.45, "F3": -0.86, "I4": -0.43, "I5": -0.46}, "work_function_eV": {"clean": 4.54, "with_it": 4.87}, "d_band_centre_of_the_bonded_atoms_when_clean_eV": 0.95, "moment_of_the_cell_μB": {"clean": 2.07, "with_it": 1.84}, "largest_move_of_a_slab_atom_Å": 0.3, "wavenumbers_cm-1": "72i 32 43 54 74 98 108 126 138 170 194 206 340 573 818", "structure_Å": "F1 0.00 0.00 2.08; Si2 -1.17 1.25 2.08; F3 -1.42 1.33 3.68; I4 1.10 3.04 2.32; I5 -3.78 -0.70 2.70; Ti(s) 0.64 -0.10 -0.03; Ti(s) -0.93 2.80 0.02; Si(s) -1.89 0.41 -0.28; Ti(s) 2.25 2.80 -0.19; Ti(s) -4.12 -0.92 0.05"}}, "doubts": ["Some of these results are doubtful; see the notes after them."], "notes_on_the_results": {"doubts": ["SiF2I2* has no spin in r²SCAN+rVV10, which would make the slab a stronger magnet. Its energy includes rev-vdW-DF2's change with spin less the clean slab's, of -0.01 eV.", "SiF2I2* had the program's warning on its electronic state: unconfirmed state.", "SiF2I* has no spin in r²SCAN+rVV10, which would make the slab a stronger magnet. Its energy includes rev-vdW-DF2's change with spin less the clean slab's, of -0.01 eV.", "SiF2I* had the program's warning on its electronic state: unconfirmed state.", "I* has no spin in r²SCAN+rVV10, which would make the slab a stronger magnet. Its energy includes rev-vdW-DF2's change with spin less the clean slab's, of -0.03 eV.", "I* had the program's warning on its electronic state: unconfirmed state.", "The top has no spin in r²SCAN+rVV10, which would make the slab a stronger magnet. Its energy includes rev-vdW-DF2's change with spin less the clean slab's, of -0.01 eV.", "The top had the program's warning on its electronic state: unconfirmed state.", "On PET-MAD the molecule broke as it landed in 97 of 112 tries, so it probably also has a faster way to split than this one."]}, "run_times": ["a search for a fragment's poses with the learned potential PET-MAD (95 atoms): 2,099 s on 16 vCPUs (Intel Xeon).", "a search for a step's saddles with the learned potential PET-MAD (95 atoms): 1,305 s on 16 vCPUs (Intel Xeon).", "rev-vdW-DF2 search for a saddle and its ends in our DFT code, with the learned potential PET-MAD choosing the steps, 3 runs (95 atoms): 504 to 4,059 s each on 16 vCPUs (AMD EPYC, Intel Xeon).", "rev-vdW-DF2 relaxation of a slab in our DFT code (90 atoms): 360 s on 16 vCPUs (AMD EPYC).", "rev-vdW-DF2 single point on a slab in our DFT code, with a search for lower electronic states, 5 runs (90 to 95 atoms): 38 to 9,352 s each on 16 vCPUs (AMD EPYC, Intel Xeon).", "r²SCAN+rVV10 single point on a slab in our DFT code, with a search for lower electronic states, 2 runs (90 to 95 atoms): 190 to 334 s each on 16 vCPUs (AMD EPYC, Intel Xeon).", "optB88-vdW single point on a slab in our DFT code, with a search for lower electronic states, 2 runs (90 to 95 atoms): 889 to 4,776 s each on 16 vCPUs (AMD EPYC, Intel Xeon).", "RPBE single point on a slab in our DFT code, with a search for lower electronic states, 2 runs (90 to 95 atoms): 642 to 1,175 s each on 16 vCPUs (AMD EPYC).", "searches for saddles and their ends with a learned potential, and not DFT (95 atoms): 30 s on one shared H100.", "rev-vdW-DF2 force constants of an adsorbate by finite differences in our DFT code (95 atoms): 2,185 s on 16 vCPUs (Intel Xeon)."]}